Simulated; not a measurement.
{"formula": "BaIn", "space_group": "Cmcm", "property": "electric field gradients and quadrupole couplings", "method": {"name": "r²SCAN", "program": "dft", "known_error": "In our tests on 74 crystals, 83 quadrupole couplings of various elements lay typically 10% from the measured ones, and within 25% four times in five, though small ones can be far off."}, "notes": ["The gradients are for atoms at rest. Vzz is the tensor's principal value of largest size. A coupling is the size of eQVzz/h, for the isotope's tabulated quadrupole moment Q (Stone, IAEA, INDC(NDS)-0833, 2021). A site's number counts its element's sites in the structure's order.", "Spin–orbit coupling is left out, which can move the gradients at and beside In. In our tests it moved some heavy elements' by next to nothing, and Bi's in Bi₂Se₃ by over half."], "caution": "Some of these results are doubtful; see the notes after them.", "structure": {"cell": {"a": 8.243, "b": 12.696, "c": 5.579}, "sites": [["Ba", "4c", 0, 0.1264, 0.25], ["Ba", "4c", 0, 0.678, 0.25], ["In", "8g", 0.198, 0.4233, 0.25]], "relaxed_in": "r²SCAN", "starting_structure": "a calculated one from the Materials Project"}, "values": {"sites": {"Ba1": {"Vzz_1e21_V_per_m2": -7.27, "asymmetry": 0.02, "isotope": "137Ba", "quadrupole_coupling_size_MHz": 41.5, "highest_NQR_line_MHz": 20.7}, "Ba2": {"Vzz_1e21_V_per_m2": 3.45, "asymmetry": 0.78, "isotope": "137Ba", "quadrupole_coupling_size_MHz": 19.7, "highest_NQR_line_MHz": 10.8}, "In": {"Vzz_1e21_V_per_m2": 3.74, "asymmetry": 0.63, "Vzz_axis": "along c", "isotope": "115In", "quadrupole_coupling_size_MHz": 69.9, "highest_NQR_line_MHz": 11.3}}}, "ground_state": {"method": "r²SCAN", "program": "dft", "energy_above_hull_meV_per_atom": 0, "magnetic_order": "none"}, "notes_on_the_results": {"notes": ["By Löwdin's projections, In's p orbital along the axis of Vzz holds 0.65 electrons, and the two across it 0.73 each on average. These counts move charge from anions to cations, so they compare only between sites with like neighbours, and to about 0.03 electron. So small an imbalance says little about the gradient.", "At Ba1 and Ba2, a coarser mesh of k-points may change the gradient by up to a quarter, or by 0.04 × 10²¹ V/m² where it is small."]}, "run_times": {"this_property": ["r²SCAN single point with electric field gradients, 2 runs (8 atoms): 6 s (648 k-points) and 11 s (1,440 k-points) on 16 vCPUs (AMD EPYC).", "r²SCAN single point (8 atoms, 288 k-points): 35 s on 4 vCPUs (AMD EPYC).", "Together these used 6.9 vCPU-minutes."]}}